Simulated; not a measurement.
{"formula": "MnNBr3", "space_group": "C2/m", "property": "refractive index and optical absorption", "method": {"name": "r²SCAN+U+rVV10 by independent particles, moved to HSE06's gap, without excitons, local fields, phonons or spin–orbit coupling", "program": "dft", "known_error": "We have no test on magnets, and in our tests on 54 other crystals with direct gaps over 1.2 eV, it missed the refractive index measured below the gap by 3% on average."}, "notes": ["The onsets share the error of HSE06's gap. In our tests on 44 magnetic insulators of 3d metals, HSE06 missed the measured gap, mostly an edge of absorption, by 0.7 eV on average, and was usually too wide.", "Coordinates of k are in the reciprocal axes of the conventional cell.", "The remaining notes are on the crystal's structure and ground state.", "In our tests on five chlorides and bromides, the gap in r²SCAN with a U was up to 1.5 eV too narrow.", "r²SCAN+U+rVV10 can choose the wrong magnetic order, or give one to a crystal that really has none."], "caution": "Some of these results are doubtful; see the notes after them.", "structure": {"cell": {"a": 6.75, "b": 10.751, "c": 8.816, "beta": 90.95}, "sites": [["Mn", "4g", 0, 0.1701, 0], ["N", "4i", 0.4192, 0, 0.5039], ["Br", "4i", 0.1265, 0, 0.1692], ["Br", "8j", 0.1534, 0.3244, 0.1672]], "relaxed_in": "r²SCAN+U+rVV10 (U = 1.7 eV on Mn)", "starting_structure": "a calculated one from the Alexandria database"}, "values": {"refractive_index_at_long_wavelengths": 2.07, "electronic_permittivity": 4.38, "refractive_index_at_589_nm": 1.92, "refractive_index_at_589_nm_by_polarisation": {"along b": 1.57, "at 43° from a": 1.75, "at 44° from c": 2.44}, "birefringence_at_long_wavelengths": 0.656, "birefringence_at_589_nm": 0.865, "abbe_number": null, "onset_of_direct_absorption_at_1_per_μm_eV": 1.6, "onset_above_band_gap_eV": 0.05, "onset_of_direct_absorption_at_10_per_μm_eV": 1.94, "direct_absorption_at_589_nm_per_μm": 25, "efficiency_of_an_ideal_solar_cell_0.5_μm_thick_by_direct_absorption_percent": 28.8}, "ground_state": {"method": "r²SCAN+U+rVV10", "program": "dft", "energy_above_hull_meV_per_atom": 77, "magnetic_order": "antiferromagnetic"}, "notes_on_the_results": {"notes": ["Every transition is moved up by 0.82 eV, which makes the least direct gap 1.60 eV, as in HSE06. The band gap in HSE06 is 1.54 eV, and without phonons nothing is absorbed between the two.", "The transition across r²SCAN+U+rVV10's least direct gap, at a point near k = (0.22, 0.59, −0.49), is weak: its Kane energy 2|p|²/m is 0.01 eV, as a mean over polarisations. No transition at that point up to 3.0 eV higher has a mean Kane energy of 1 eV.", "Some polarisation reaches 1 per μm at 1.60 eV, and at 1.93 eV all of them do, a spread of 0.33 eV. The first polarisation lies along b and the last at 35° from c, 90° apart.", "Up to 9 eV, the mean ε₂, smoothed by 0.1 eV, has 6 peaks, of which the lowest in energy and the most prominent are 6.2 at 2.0 eV, 2.8 at 3.2 eV, 3.0 at 4.8 eV and 1.8 at 6.8 eV.", "Light of 589 nm lies above the direct gap, so the index there is the real part of a complex one, which we haven't tested and which can change fast with the wavelength. The mean index doesn't rise from 656 nm to 486, where it is 2.83 and 1.87, so it has no Abbe number.", "The mean indices, the absorption, its onsets and the efficiency are from n and k averaged over the three principal polarisations, whose permittivities are the eigenvalues of the complex tensor. The electronic permittivity is the mean of those eigenvalues in the static limit, and so needn't be the mean index squared. At 589 nm the three polarisations have indices of 1.57, 1.75 and 2.43, and coefficients 4πk/λ of 64, 0.87 and 9.4 per μm. The onsets that are given for single polarisations are for linear ones, which needn't be these. Where the polarisations differ much, a real film or powder can be far from their mean, depending on its grains' size and orientation. Strong transitions at lower photon energies push at least one polarisation's ε₁ near or below zero there. Local fields and those transitions' lifetimes would move and weaken that resonance, so the values at this wavelength are only rough.", "Sunlight (AM1.5G) offers 27.5 mA/cm² above the band gap of 1.54 eV, of which a film 500 nm thick on a mirror, with no reflection at its front, absorbs 25.2 by direct transitions. With only the radiative loss of a perfect absorber with that gap, a film's efficiency would be 28.8%. That is as uncertain as the absorption near the edge.", "The shift exceeds the gap that it corrects, so the strength of the absorption near the edge is uncertain. Where that absorption is strong, the index is uncertain too, even at long wavelengths. In a magnet one shift for all transitions is crude, and those within an ion's own shell, which colour many such crystals, are missing. Local fields would lower the index and the absorption most for light polarised perpendicular to its layers. In our tests on four layered semiconductors, that index less the one within the layers was 0.2 to 0.6 too high, so a large birefringence may be half the real one, and a small one many times too small or of the wrong sign.", "The remaining notes are on the crystal's structure and ground state.", "The crystal's relaxation began in space group P-1 with 10 atoms in the primitive cell, and ended within 0.03 Å of the higher symmetry of space group C2/m."]}, "run_times": {"this_property": ["HSE06 single point with band energies (10 atoms, 24 k-points, bands at 12 k-points, spin-polarised): 75 s on 16 vCPUs (Intel Xeon).", "r²SCAN+U+rVV10 single point with independent-particle optics (10 atoms, 144 k-points, 72-point k-mesh for the optics, 107 bands, k·p interpolation between the k-points, spin-polarised): 43 s on 16 vCPUs (AMD EPYC).", "r²SCAN+U+rVV10 single point with independent-particle optics (10 atoms, 144 k-points, 1 k-point for the optics, 27 empty bands, spin-polarised): 48 s on 16 vCPUs (AMD EPYC).", "Together these used 44 vCPU-minutes."]}}